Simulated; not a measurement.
{"formula": "LaPuN2I", "space_group": "P2_1/m", "property": "band gap", "method": {"name": "HSE06, without phonons or spin–orbit coupling", "program": "dft", "known_error": "We have no test on such magnets, and in our tests on four magnetic dioxides of actinides HSE06 missed the measured gap by 0.3 eV on average."}, "notes": ["Whether the gap is direct is judged in the zone of the magnetic cell, which is 4 times as large as the crystal's primitive cell and folds its bands.", "Spin–orbit coupling, which is left out, splits a partly filled f shell, and may change this gap markedly.", "The remaining notes are on the crystal's structure and ground state.", "A partly filled 5f shell has several states in r²SCAN, and a calculation can end in one that is up to 0.1 eV per atom above the lowest, with another gap and another ranking of the magnetic orders.", "r²SCAN puts the filled 5f levels of plutonium too high and the empty ones too low, so the real gap may be much wider than r²SCAN's, as it was by 1.5 to 2 eV in our tests of three dioxides.", "r²SCAN can choose the wrong magnetic order, or give one to a crystal that really has none."], "caution": "The crystal's structure or ground state is in some doubt; see the notes after the results.", "values": {"band_gap_eV": 1.97, "gap_type": "direct", "least_direct_gap_eV": 1.97, "band_gap_with_spin_orbit_eV": null}, "structure": {"cell": {"a": 7.492, "b": 4.216, "c": 8.073, "beta": 106.62}, "sites": [["La", "2e", 0.1587, 0.25, 0.4203], ["Pu", "2e", 0.1348, 0.25, 0.9107], ["N", "2e", 0.9787, 0.25, 0.1048], ["N", "2e", 0.9948, 0.25, 0.6387], ["I", "2e", 0.5388, 0.25, 0.2469]], "relaxed_in": "r²SCAN", "starting_structure": "a calculated one from the Alexandria database"}, "ground_state": {"method": "r²SCAN", "program": "dft", "energy_above_hull_meV_per_atom": 0, "band_gap_eV": 0.78, "band_gap_with_spin_orbit_eV": 0.75, "magnetic_order": "antiferromagnetic"}, "notes_on_the_results": {"notes": ["HSE06 with spin–orbit coupling isn't set up here for magnets. The change that the coupling makes in r²SCAN would leave a gap of 1.95 eV, but what it does to this partly filled shell there needn't hold in HSE06.", "The remaining notes are on the crystal's structure and ground state.", "The ground state's moments on plutonium are the spins alone, without the orbital moments that spin–orbit coupling brings. The real moments on plutonium, and their order, may be quite different, or they may vanish.", "In its magnetic order, a distortion strains the crystal by up to 0.4% and shifts atoms by up to 0.03 Å, which is averaged out in the structure that is given.", "The ground state's band edges weren't searched for again with spin–orbit coupling, so its gap with that may be too wide."]}, "run_times": {"this_property": ["HSE06 single point with band energies (40 atoms, 6 k-points, bands at 6 k-points, spin-polarised): 73 min on 32 vCPUs (Intel Xeon).", "PBEsol+U single point, with its SCF unconverged, 2 runs (40 atoms, 4 k-points, spin-polarised): 4.4 to 7.6 min each on 4 vCPUs (AMD EPYC).", "PBEsol+U single point (40 atoms, 4 k-points, spin-polarised): 9.4 min on 16 vCPUs (Intel Xeon).", "PBEsol+U single point, 3 runs (40 atoms, 4 k-points, spin-polarised): 2.6 to 4.2 min each on 4 vCPUs (AMD EPYC), summing to 10 min.", "PBEsol+U search for the lowest filling of the orbitals (40 atoms, 4 k-points, spin-polarised, light settings): 30 min on 16 vCPUs (Intel Xeon).", "HSE06 single point (40 atoms, 6 k-points, spin-polarised): 59 min on 32 vCPUs (Intel Xeon).", "Together these used 82 vCPU-hours."]}}